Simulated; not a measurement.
{"formula": "MgTa2O6", "space_group": "P4_2/mnm", "property": "pair of antisites", "of": {"defect": "Mg and Ta on each other's sites", "charge": 0}, "method": {"name": "r²SCAN supercell, relaxed in a fixed cell", "program": "dft", "known_error": "It wasn't checked against measurement; in seven tests a larger cell changed it by up to 0.34 eV, and may change it by more where the two atoms aren't neighbours or leave their sites."}, "notes": ["Two nearby atoms of unlike elements, from among Mg and Ta, were exchanged in a supercell of 90 atoms that repeats every 10.3 Å, and all atoms were relaxed in the fixed cell.", "Only the neutral defect was calculated, though in a crystal with a gap a charged one may cost less.", "The values leave out spin–orbit coupling.", "The remaining notes are on the crystal's structure and ground state.", "A real form can lie above another if it is made at high pressure or temperature. DFT can also misrank two forms, as r²SCAN puts rutile above anatase, and hcp Co above bcc.", "In a wide-gap oxide of Ti, V, Nb, Ta, Mo or W, the gap in r²SCAN is typically 0 to 15% below the measured edge of absorption, by our tests."], "values": {"energy_to_exchange_two_nearby_atoms_eV": 0.83}, "structure": {"cell": {"a": 4.724, "c": 9.191}, "sites": [["Mg", "2a", 0, 0, 0], ["Ta", "4e", 0, 0, 0.3322], ["O", "4f", 0.3106, 0.3106, 0], ["O", "8j", 0.2977, 0.2977, 0.3244]], "relaxed_in": "r²SCAN", "starting_structure": "a measured one from the Crystallography Open Database"}, "ground_state": {"method": "r²SCAN", "program": "dft", "energy_above_hull_meV_per_atom": 6, "magnetic_order": "none"}, "notes_on_the_results": {"notes": ["The pair is Mg–Ta (3.05 Å), whose exchange takes 0.83 eV.", "The mean distance to the atoms that were nearest to each site goes from 2.10 to 1.99 Å with Ta on Mg's site (6 O, which end at 1.90 to 2.07 Å) and from 1.99 to 2.09 Å with Mg on Ta's site (6 O).", "The crystal's gap in r²SCAN is 3.40 eV, and the swap leaves no level deep in it, and no free electrons or holes.", "A learned potential (PET-OMat) gave DFT its first guess, and found no other low minimum by pushing the atoms around this pair, leaving aside any in which it goes back.", "The remaining notes are on the crystal's structure and ground state.", "The crystal lies 6 meV per atom above another structure of this formula, one built by analogy with a form of CdTa₂O₆, in space group Pbcn."]}, "run_times": {"this_property": ["The learned potential PET-OMat, relaxations of a supercell with an antisite pair (90 atoms, 1 defect position): 61 s on 16 vCPUs (AMD EPYC).", "r²SCAN relaxation in a fixed cell, 2 runs (90 atoms, 8 k-points): 34 s (5 steps) and 42 s (6 steps) on 16 vCPUs (AMD EPYC).", "r²SCAN single point, 3 runs (90 atoms): from 38 s (18 k-points) to 58 s (8 k-points, spin-polarised) on 16 vCPUs (AMD EPYC), summing to 2.4 min.", "r²SCAN single point, 2 runs (18 atoms): 11 s (40 k-points) and 22 s (90 k-points) on 4 vCPUs (Intel Xeon).", "Together these used 76 vCPU-minutes.", "Its runs, timed or not, include those on the perfect crystal."]}}